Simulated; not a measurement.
{"formula": "SnV2WO8", "space_group": "Cmmm", "property": "electric field gradients and quadrupole couplings", "method": {"name": "r²SCAN+U (U = 1 eV on V and 3 eV on W)", "program": "dft", "known_error": "In our tests on 74 crystals, none a known magnet or with a U, 83 quadrupole couplings lay typically 10% from the measured ones, but small ones can be far off, and in four salts with nearly degenerate d orbitals Fe's Mössbauer splittings were mostly 1.6 to 3 times too large."}, "notes": ["The gradients are for atoms at rest. Vzz is the tensor's principal value of largest size. A coupling is the size of eQVzz/h, for the isotope's tabulated quadrupole moment Q (Stone, IAEA, INDC(NDS)-0833, 2021). A site's number counts its element's sites in the structure's order.", "Spin–orbit coupling is left out, which can move the gradients at and beside Sn and W. In our tests it moved some heavy elements' by next to nothing, and Bi's in Bi₂Se₃ by over half.", "We haven't compared a gradient at W with measurement, so the known error doesn't cover it.", "The gradients are those of the magnetic state, whose order, uneven filling of the orbitals or slight distortion can give a site a gradient or an asymmetry that the structure's symmetry forbids. Where it makes a site's atoms differ, the largest is given. An NQR line leaves out the hyperfine field of that order, which would split it.", "The remaining notes are on the crystal's structure and ground state.", "In our tests on oxides, the gap in r²SCAN with a U missed measured ones by 0.5 eV on average, and was about as often too wide as too narrow.", "r²SCAN+U can choose the wrong magnetic order, or give one to a crystal that really has none."], "caution": "The crystal's structure or ground state is in some doubt; see the notes after the results.", "values": {"sites": {"Sn": {"Vzz_1e21_V_per_m2": -18.4, "asymmetry": 0.39}, "V": {"Vzz_1e21_V_per_m2": -8.87, "asymmetry": 0.01, "Vzz_axis": "along c", "isotope": "51V", "quadrupole_coupling_size_MHz": 11.1, "highest_NQR_line_MHz": 2.39}, "W": {"Vzz_1e21_V_per_m2": -21.5, "asymmetry": 0.57}, "O1": {"Vzz_1e21_V_per_m2": 7.83, "asymmetry": 0.7, "isotope": "17O", "quadrupole_coupling_size_MHz": 4.84, "highest_NQR_line_MHz": 1.35}, "O2": {"Vzz_1e21_V_per_m2": -2.58, "asymmetry": 0.38, "isotope": "17O", "quadrupole_coupling_size_MHz": 1.6, "highest_NQR_line_MHz": 0.467}, "O3": {"Vzz_1e21_V_per_m2": -5.17, "asymmetry": 0.42, "isotope": "17O", "quadrupole_coupling_size_MHz": 3.2, "highest_NQR_line_MHz": 0.93}}}, "structure": {"cell": {"a": 6.482, "b": 6.604, "c": 6.205}, "sites": [["Sn", "2a", 0, 0, 0], ["V", "4l", 0, 0.5, 0.2509], ["W", "2d", 0, 0, 0.5], ["O", "4g", 0.3065, 0, 0], ["O", "4h", 0.2931, 0, 0.5], ["O", "8n", 0, 0.197, 0.269]], "relaxed_in": "r²SCAN+U (U = 1 eV on V and 3 eV on W)", "starting_structure": "a calculated one from the Alexandria database"}, "ground_state": {"method": "r²SCAN+U", "program": "dft", "energy_above_hull_meV_per_atom": 63, "magnetic_order": "antiferromagnetic"}, "notes_on_the_results": {"notes": ["By Löwdin's projections, V's d orbitals hold 3.20 electrons, and dxy + dx²−y² − (dxz + dyz)/2 − dz² is −0.49, with z along the axis of Vzz. These counts move charge from anions to cations, so they compare only between sites with like neighbours, and to about 0.03 electron. A positive imbalance makes Vzz more positive, but uneven p orbitals, which aren't counted, often outweigh it.", "The remaining notes are on the crystal's structure and ground state.", "The electrons with a U may settle in several states, and this is the lowest that a search found in this cell."]}, "run_times": {"this_property": ["r²SCAN+U single point with electric field gradients (24 atoms, 320 k-points, spin-polarised): 25 s on 16 vCPUs (AMD EPYC).", "r²SCAN+U single point (24 atoms, 320 k-points, spin-polarised): 42 s on 16 vCPUs (AMD EPYC).", "Together these used 18 vCPU-minutes."]}}